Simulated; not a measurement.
{"formula": "Li4IrO5", "space_group": "I4/m", "property": "effective masses", "method": {"name": "r²SCAN without spin–orbit coupling or phonons, as the bare bands' conductivity masses, averaged over each edge's carriers at 300 K", "program": "The DFT code and BoltzTraP2 26.3.1"}, "notes": ["A carrier's mass is the harmonic mean over directions.", "The distance to the next band is the least at one k-point, among the states within 0.1 eV of the edge.", "Spin–orbit coupling on its heavy atoms can change the masses markedly.", "The moments are held in their order, which a real crystal may have lost at 300 K. Another order, even of nearly the same energy, can halve or double a heavy mass.", "Values are capped at 50 mₑ. A heavier mass is only rough, and the interpolation's noise can make it far too light.", "The magnetic cell is 4 times as large as the crystal's primitive cell. That folds the bands, so the next band can be the same one, brought from another wavevector.", "The remaining notes are on the crystal's structure and ground state.", "A non-collinear magnetic order, of which none was calculated, may be lower.", "With spin–orbit coupling a gap in r²SCAN is usually too narrow, so it needn't be nearer the real one than the gap without.", "The magnetic orders were compared without spin–orbit coupling, which is strong on Ir, and can change which is lowest.", "r²SCAN can choose the wrong magnetic order, or give one to a crystal that really has none."], "caution": "Some of these results are doubtful; see the notes after them.", "structure": {"cell": {"a": 6.617, "c": 3.938}, "sites": [["Li", "8h", 0.1874, 0.394, 0], ["Ir", "2a", 0, 0, 0], ["O", "2b", 0, 0, 0.5], ["O", "8h", 0.0885, 0.7242, 0]], "relaxed_in": "r²SCAN", "starting_structure": "a calculated one from the Open Quantum Materials Database"}, "values": {"electron_mass_mₑ": 3.5, "electron_masses_by_direction_mₑ": {"in the ab plane": 16, "along c": 1.4}, "electron_density_of_states_mass_mₑ": 12, "effective_density_of_conduction_states_at_300_K_per_cm3": 1.1e+21, "distance_to_the_next_conduction_band_of_its_spin_eV": 0.0, "hole_mass_mₑ": 7.1, "hole_masses_by_direction_mₑ": {"in the ab plane": 4.9, "along c": "over 50"}, "hole_density_of_states_mass_mₑ": 15, "effective_density_of_valence_states_at_300_K_per_cm3": 1.5e+21, "distance_to_the_next_valence_band_of_its_spin_eV": 0.0}, "ground_state": {"method": "r²SCAN", "program": "dft", "energy_above_hull_meV_per_atom": 54, "magnetic_order": "antiferromagnetic"}, "notes_on_the_results": {"notes": ["Two bands of one spin meet at the conduction bottom, to within 5 meV.", "Holes: 4.86 mₑ in the ab plane and 96 along c, with a harmonic mean of 7.11. Their density-of-states mass, with all bands and valleys, is 15.1 mₑ. Two bands of one spin meet at the edge, to within 5 meV.", "The gap of these bands, 0.64 eV, is well under HSE06's, 1.89, so their edges may be other states than the real ones, or have other shapes.", "The remaining notes are on the crystal's structure and ground state.", "The crystal lies 54 meV per atom above another structure of this formula, one built by analogy with a form of Li₄MoO₅, in space group P-1.", "In its magnetic order, a distortion shifts atoms by up to 0.01 Å, which is averaged out in the structure that is given.", "Without a U, the gap in r²SCAN of a compound with moments on an open d shell can be several times too narrow."], "on_the_method": {"known_error": "We have no test on magnets or on bands as narrow as its electrons' and holes', whose masses depend strongly on the functional, and whose real carriers often hop as small polarons."}}, "run_times": {"this_property": ["r²SCAN single point with band energies, 6 runs (40 atoms, 160 k-points, spin-polarised): from 17 s (bands at 2 k-points) to 1.8 min (bands at 320 k-points) on 16 vCPUs (Intel Xeon), summing to 5.8 min.", "BoltzTraP2, band interpolation and Boltzmann transport (40 atoms, 28 bands, 435 irreducible k-points): 11 s on 4 vCPUs (AMD EPYC).", "Together these used 94 vCPU-minutes."]}}